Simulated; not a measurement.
{"material": "amorphous Si₅₅N₃₈O₇ at 2.349 g/cm³", "family": "covalent amorphous films", "design": {"base": "Si", "second": "N", "second_percent": 38, "third": "O", "third_percent": 7, "fourth": null, "fourth_percent": 0, "packing": 85}, "nominal_atomic_percent": {"N": 38.0, "O": 7.0, "Si": 55.0}, "method": "One cell of this glass, which learned potentials quenched from the melt and DFT then relaxed. One cell's values scatter about the glass's. Springs hindered gas molecules from forming while it was hot, and where there is Si they also hinder any O from bonding to C or H. The density is an input. So fast a quench leaves far more dangling bonds than a real film has, and the composition may really crystallise or unmix. VASP then calculated the cells in r²SCAN+rVV10 at one k-point, without spin. A cell counts as relaxed if no force is over 0.15 eV/Å. A learned potential proposes how the ions follow a strain or a field, and directions in which it slides are pinned. That can leave one cell's modulus a fifth too high. The moduli are Voigt's averages, an upper bound. Neighbours are counted within 0.4 Å of the sum of their covalent radii but not across four-membered rings, and their means are over the atoms other than hydrogen. The mean bond length averages each kind of bond's median, and leaves out bonds to hydrogen. The formation energy is from the elements' crystals and molecules, whose runs had their own cutoff and k-meshes, with no correction. The electrons' responses are plain r²SCAN's. The spectrum is of independent electrons on a finer mesh, with the empty bands raised by HSE06's shift. The index is at 633 nm, from ε∞ in a finite field, with that spectrum's dispersion. A defect's absorption can pull a cell's index below √ε∞.", "check_against_measurements": {"summary": "Against measurements on deposited films, at their measured densities, this method's mean error, and its root-mean-square error in a change, were: Young's modulus 15% high and 31% (9 cases, and 4 with no value); index 31% high and 76% (10 cases, and 7 with no value); dielectric constant κ 4% low and 23% (13 cases, and 1 with no value). Over amorphous materials of all sorts, they were 1% high and 2% for 50 bond lengths, and 1% high and 13% for 53 coordination numbers. The index did no better than predicting no change. No formation energy or thermal conductivity was compared.", "properties": {"Young's modulus": {"bar": "missed, with an error in a change of 31%, against a bar of 22% and 143% for predicting no change", "least_change_taken_as_resolved": "37%"}, "dielectric constant κ": {"bar": "missed, with an error in a change of 23%, against a bar of 15% and 40% for predicting no change", "least_change_taken_as_resolved": "27%"}, "mean bond length": {"bar": "missed, with an error in a change of 2.7% among films, against a bar of 2% and 22% for predicting no change", "least_change_taken_as_resolved": "4%"}, "mean coordination number": {"bar": "missed, with an error in a change of 13% (15% among films), against a bar of 10% and 69% for predicting no change", "least_change_taken_as_resolved": "17%"}}, "failed": {"refractive index": "an error in a change of 76%, against a bar of 3.5% and 18% for predicting no change"}}, "atoms_in_the_cell": {"N": 38, "O": 7, "Si": 55}, "density_g_per_cm3": 2.349, "youngs_modulus_gpa": 130.793, "mean_coordination": 3.38, "mean_bond_length_angstrom": 1.909, "formation_energy_ev_per_atom": -0.818, "pressure_gpa": -4.629, "bulk_modulus_gpa": 73.489, "shear_modulus_gpa": 54.344, "hse06_gap_between_levels_at_gamma_ev": 0.678, "failures": ["It gave no response to a field. Its ε∞ was very uneven or far too large, as a level in the gap can make it, and is left out."], "structure_from_the_learned_potential": {"cubic_cell_side_angstrom": 11.566, "positions_angstrom": {"N": [[9.975, 2.233, 0.623], [6.124, 10.222, 7.983], [5.712, 11.339, 0.987], [2.317, 1.067, 8.867], [6.086, 0.762, 3.807], [10.952, 9.035, 8.074], [9.532, 6.738, 9.077], [0.718, 11.369, 3.942], [0.904, 0.871, 1.346], [0.097, 8.867, 5.441], [9.403, 7.313, 6.406], [6.203, 9.487, 10.518], [8.155, 0.017, 6.958], [2.282, 2.041, 6.242], [10.767, 2.819, 4.354], [10.005, 0.751, 2.639], [4.382, 7.39, 9.672], [2.018, 7.229, 11.431], [8.751, 9.527, 9.556], [10.151, 0.402, 5.599], [4.3, 8.319, 7.081], [1.135, 9.664, 1.207], [3.722, 10.084, 9.324], [6.955, 7.691, 8.329], [5.465, 5.542, 7.509], [10.369, 0.13, 8.643], [1.037, 10.45, 9.9], [10.422, 11.053, 11.459], [2.693, 9.586, 4.961], [11.01, 8.345, 10.862], [3.121, 0.37, 11.414], [3.19, 10.957, 2.472], [3.179, 8.164, 2.652], [9.53, 2.582, 7.672], [3.833, 9.295, 0.334], [3.941, 11.348, 6.86], [7.844, 0.346, 10.509], [1.144, 11.019, 6.948]], "O": [[4.832, 2.039, 1.866], [5.231, 9.746, 3.909], [3.758, 4.187, 5.767], [2.777, 2.789, 3.543], [4.259, 4.436, 2.147], [7.481, 1.678, 1.664], [7.872, 10.317, 4.48]], "Si": [[5.268, 7.174, 8.083], [10.047, 8.359, 9.418], [3.49, 6.787, 3.728], [9.346, 11.132, 10.019], [5.945, 2.158, 7.176], [1.333, 5.729, 3.738], [7.104, 5.005, 6.954], [7.236, 2.38, 10.326], [5.301, 5.329, 3.114], [1.124, 10.28, 5.324], [0.168, 10.574, 8.354], [8.998, 2.087, 2.086], [2.133, 1.732, 0.412], [4.524, 8.995, 10.388], [3.632, 9.647, 3.529], [6.413, 11.489, 6.879], [7.864, 3.078, 8.109], [10.776, 0.762, 1.045], [6.958, 4.132, 4.621], [2.509, 0.583, 7.178], [1.553, 2.448, 9.674], [9.6, 0.912, 7.23], [9.34, 6.028, 3.165], [7.121, 9.274, 9.016], [5.676, 2.131, 4.851], [0.164, 9.874, 11.308], [1.227, 3.288, 6.971], [2.726, 6.82, 9.864], [4.407, 10.02, 7.738], [4.419, 4.15, 7.321], [6.283, 10.826, 4.631], [8.37, 6.78, 7.719], [3.983, 10.912, 0.922], [0.236, 6.861, 11.376], [10.247, 8.846, 6.458], [3.522, 2.957, 2.075], [0.882, 7.296, 5.619], [1.437, 11.097, 2.328], [2.561, 4.423, 8.773], [0.035, 4.144, 5.138], [10.296, 6.178, 5.352], [11.364, 6.196, 2.072], [3.208, 8.066, 5.738], [3.42, 2.692, 5.07], [10.853, 3.175, 8.804], [8.944, 10.657, 5.687], [9.459, 2.921, 10.718], [6.072, 1.057, 2.13], [10.875, 0.978, 4.142], [10.935, 5.65, 9.329], [2.493, 8.472, 1.063], [1.239, 6.428, 8.081], [2.582, 11.25, 9.899], [6.66, 10.951, 11.213], [9.284, 3.7, 3.682]]}}, "structure_relaxed_by_dft": {"cubic_cell_side_angstrom": 11.566, "positions_angstrom": {"N": [[9.944, 2.215, 0.604], [6.104, 10.19, 7.974], [5.733, 11.312, 1.015], [2.304, 1.086, 8.87], [6.105, 0.738, 3.816], [10.948, 9.055, 8.071], [9.549, 6.741, 9.07], [0.723, 11.38, 3.94], [0.918, 0.881, 1.341], [0.086, 8.897, 5.452], [9.406, 7.315, 6.403], [6.213, 9.505, 10.516], [8.141, 0.021, 6.964], [2.33, 2.037, 6.224], [10.781, 2.821, 4.355], [10.023, 0.761, 2.636], [4.405, 7.402, 9.662], [2.009, 7.26, 11.399], [8.747, 9.544, 9.551], [10.12, 0.403, 5.588], [4.281, 8.306, 7.069], [1.152, 9.689, 1.191], [3.717, 10.083, 9.329], [6.963, 7.686, 8.324], [5.467, 5.554, 7.461], [10.358, 0.146, 8.639], [1.035, 10.475, 9.892], [10.42, 11.071, 11.449], [2.671, 9.586, 4.955], [11.017, 8.371, 10.851], [3.146, 0.36, 11.418], [3.2, 10.948, 2.482], [3.202, 8.157, 2.639], [9.519, 2.597, 7.676], [3.848, 9.285, 0.343], [3.924, 11.329, 6.856], [7.825, 0.388, 10.456], [1.132, 11.044, 6.942]], "O": [[4.82, 1.997, 1.889], [5.229, 9.737, 3.963], [3.787, 4.211, 5.686], [2.778, 2.773, 3.54], [4.317, 4.405, 2.169], [7.478, 1.678, 1.683], [7.853, 10.268, 4.526]], "Si": [[5.272, 7.18, 8.07], [10.049, 8.373, 9.414], [3.432, 6.81, 3.743], [9.341, 11.154, 10.009], [5.93, 2.161, 7.173], [1.328, 5.676, 3.666], [7.11, 4.984, 6.984], [7.146, 2.344, 10.349], [5.197, 5.229, 3.307], [1.114, 10.298, 5.324], [0.165, 10.603, 8.35], [9.0, 2.077, 2.093], [2.154, 1.731, 0.389], [4.536, 9.004, 10.395], [3.637, 9.639, 3.544], [6.394, 11.497, 6.92], [7.846, 3.058, 8.14], [10.788, 0.769, 1.038], [7.011, 4.097, 4.63], [2.508, 0.589, 7.181], [1.526, 2.47, 9.691], [9.584, 0.93, 7.23], [9.39, 5.996, 3.144], [7.119, 9.272, 9.013], [5.704, 2.118, 4.848], [0.171, 9.896, 11.299], [1.198, 3.234, 6.948], [2.737, 6.844, 9.833], [4.381, 10.001, 7.735], [4.385, 4.187, 7.283], [6.275, 10.817, 4.68], [8.38, 6.769, 7.724], [3.998, 10.902, 0.932], [0.23, 6.88, 11.377], [10.239, 8.858, 6.464], [3.521, 2.939, 2.07], [0.882, 7.327, 5.631], [1.447, 11.101, 2.324], [2.519, 4.433, 8.692], [0.077, 4.158, 5.14], [10.358, 6.195, 5.359], [11.424, 6.194, 2.037], [3.177, 8.066, 5.733], [3.448, 2.677, 5.051], [10.851, 3.164, 8.851], [8.934, 10.657, 5.709], [9.386, 2.874, 10.712], [6.074, 1.036, 2.14], [10.885, 0.98, 4.147], [10.97, 5.646, 9.354], [2.489, 8.472, 1.054], [1.258, 6.467, 8.083], [2.589, 11.263, 9.898], [6.654, 10.977, 11.201], [9.316, 3.69, 3.675]]}}, "run_times": ["melt and quenches on learned NEPs in LAMMPS, and an anneal on PET-MAD-S 1.6, 6 runs (100 atoms): 2,202 to 4,108 s each on 4 vCPUs (AMD EPYC, Intel Xeon).", "r²SCAN+rVV10 relaxation in VASP, 6 runs (100 atoms): 453 to 861 s each on 16 vCPUs (AMD EPYC, Intel Xeon).", "r²SCAN response to a field in VASP, 3 runs (100 atoms): 1,033 to 2,479 s each on 16 vCPUs (AMD EPYC, Intel Xeon).", "r²SCAN response to a field in VASP (again, by damped steps, as the Born charges had missed their sum rule), 3 runs (100 atoms): 3,086 to 4,897 s each on 16 vCPUs (AMD EPYC, Intel Xeon).", "r²SCAN+rVV10 force constants in VASP, 3 runs (100 atoms): 529 to 1,440 s each on 16 vCPUs (AMD EPYC).", "r²SCAN+rVV10 elastic constants in VASP, 6 runs (100 atoms): 1,012 to 2,833 s each on 16 vCPUs (AMD EPYC).", "HSE06 levels in VASP, 4 runs (100 atoms): 105 to 225 s each on 16 vCPUs (AMD EPYC, Intel Xeon).", "r²SCAN optical spectrum in VASP, 4 runs (100 atoms): 471 to 912 s each on 16 vCPUs (AMD EPYC, Intel Xeon).", "r²SCAN response to a field in VASP, with no result: 2,130 s on 16 vCPUs (AMD EPYC)."]}